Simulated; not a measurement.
{"formula": "MgCoRhGe", "space_group": "F-43m", "property": "Bader charges", "method": {"name": "r²SCAN, with Bader's analysis of the density", "program": "our DFT code", "known_error": "In our tests on over 100 crystals, our DFT code's and VASP's mean charges of an element differed by 0.01 e in the median, and by about 0.3 e at most, in perchlorates, where our DFT code's match a calculation with all the electrons."}, "notes": ["A Bader charge is not an oxidation state: in a salt it's usually smaller, and in an alloy it also counts how the atoms share the space.", "Our own script averages the atoms' charges, and gives any maximum of the density on a bond between two like atoms of a non-metal or metalloid to those atoms.", "Electrons between the atoms, as in an electride, count as an atom's unless the density has a maximum there.", "The remaining notes are on the crystal's structure and ground state.", "r²SCAN puts the magnetic metals Cr, Fe and Co too low in energy beside many of their compounds, so one that has been made can seem unstable, most of all where that element is among its competing phases.", "r²SCAN can give a metal moments that are too large, or that the real one lacks, and can choose the wrong order."], "caution": "The crystal's structure or ground state is in some doubt; see the notes after the results.", "values": {"mean_charges_e": {"Mg": 1.61, "Co": -0.28, "Rh": -1.22, "Ge": -0.11}, "mean_basin_volumes_Å3": {"Mg": 4.8, "Co": 13.8, "Rh": 19.4, "Ge": 15.1}}, "structure": {"cell": {"a": 5.966}, "sites": [["Mg", "4a", 0, 0, 0], ["Co", "4c", 0.25, 0.25, 0.25], ["Rh", "4d", 0.75, 0.75, 0.75], ["Ge", "4b", 0.5, 0.5, 0.5]], "relaxed_in": "r²SCAN", "starting_structure": "a calculated one from the Open Quantum Materials Database"}, "ground_state": {"method": "r²SCAN", "program": "our DFT code", "energy_above_hull_meV_per_atom": 126, "magnetic_order": "antiferromagnetic"}, "notes_on_the_results": {"notes": ["The remaining notes are on the crystal's structure and ground state.", "In its magnetic order, a distortion strains the crystal by up to 1.4%, which is averaged out in the structure that is given."]}, "run_times": {"this_property": ["Our DFT code, r²SCAN single point with Bader charges (16 atoms, 1,024 k-points, spin-polarised): 1.9 min on 16 vCPUs (AMD EPYC)."]}}